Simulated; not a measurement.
{"formula": "Cs6Au2ClF3", "space_group": "C2/m", "property": "relaxed structure and formation energy", "method": {"name": "r²SCAN+rVV10", "program": "our DFT code"}, "notes": ["A learned potential took the relaxation's first steps, and DFT finished it. No distortion of lower symmetry was looked for, except any that an order of spins or orbitals brings, so the crystal may be unstable against one.", "The values with spin–orbit coupling rest on a further run, with no atom moved. All the others leave it out. In our tests on six compounds, our DFT code and VASP differed by 0.01 eV per atom on average in the coupling's effect on the formation energy.", "The hull is built from a list of measured and predicted phases of these elements, in the same method. Most of those were relaxed by a learned potential and then loosely by DFT, which in a few left the potential's cell as it was.", "In our tests the cohesive energies of 22 transition metals missed by 0.4 eV per atom on average, and a compound carries its elements' errors in proportion.", "A label such as Cs1 counts that element's sites, in the structure's order.", "The formation energy is relative to bcc Cs, fcc Au, Cl₂ molecules and F₂ molecules.", "Our list of phases has no other structure of this formula, so none was compared.", "In our tests on compounds of Rh, Ir, Pd, Pt or Au with oxygen or a halogen, the gap in r²SCAN+rVV10 was typically 30 to 50% narrower than HSE06's, which may itself be too wide."], "values": {"formation_energy_eV_per_atom": -1.913, "energy_above_hull_meV_per_atom": 43, "cohesive_energy_eV_per_atom": 3.27, "band_gap_eV": 1.84, "gap_is_direct": false, "least_direct_gap_eV": 1.88, "density_g_per_cm3": 5.46, "volume_Å3_per_atom": 32.53, "magnetic_order": "none", "formation_energy_with_spin_orbit_eV_per_atom": -1.9, "band_gap_with_spin_orbit_eV": 1.82, "least_direct_gap_with_spin_orbit_eV": 1.88, "dimensions_of_bonding": 3, "is_polar": false, "nearest_neighbours_Å": {"Cs–F": 2.82, "Au–Au": 2.89, "Cs–Cl": 3.38}, "neighbours": {"Cs1": "3 F (1 at 2.82 and 2 at 2.94 Å) and 3 Au at 3.53 Å", "Cs2": "3 F (2 at 3.04 and 1 at 3.14 Å), 1 Cl at 3.43 Å and 2 Au at 3.64 Å [CsF₃Cl, all to one side, with angles of 82, 87, 98 and 163°]", "Cs3": "3 F (2 at 3.08 and 1 at 3.16 Å), 2 Cl at 3.38 Å and 1 Au at 3.74 Å", "Au": "2 Au at 2.89 Å (105° apart) and 7 Cs at 3.53 to 3.77 Å", "Cl": "6 Cs (4 at 3.38 and 2 at 3.43 Å) [ClCs₆ octahedron, angles 85 to 95°]", "F1": "6 Cs (2 at 2.82 and 4 at 3.08 Å) [FCs₆ octahedron, angles 84 to 96°]", "F2": "6 Cs at 2.94 to 3.16 Å [FCs₆ octahedron, angles 80 to 102°]"}, "shortest_distances_of_other_pairs_Å": {"Cs–Cs": 3.85}, "lowest_mixture_of_other_formulas": [{"formula": "CsF", "space_group": "Fm-3m", "share_of_atoms": 0.5, "formation_energy_eV_per_atom": -2.919, "structure_is_from": "the Materials Project"}, {"formula": "CsAu", "space_group": "Cmcm", "share_of_atoms": 0.333, "formation_energy_eV_per_atom": -0.321, "structure_is_from": "Alexandria"}, {"formula": "CsCl", "space_group": "Pm-3m", "share_of_atoms": 0.167, "formation_energy_eV_per_atom": -2.341, "structure_is_from": "the Materials Project"}], "energy_above_that_mixture_meV_per_atom": 43}, "structure": {"cell": {"a": 20.279, "b": 4.582, "c": 9.07, "beta": 112.11}, "sites": [["Cs", "4i", 0.1484, 0, 0.6707], ["Cs", "4i", 0.182, 0, 0.1173], ["Cs", "4i", 0.4952, 0, 0.7229], ["Au", "4i", 0.2962, 0, 0.5555], ["Cl", "2a", 0, 0, 0], ["F", "2c", 0, 0, 0.5], ["F", "4i", 0.3366, 0, 0.1155]], "relaxed_in": "r²SCAN+rVV10", "before_relaxation": {"source": "a calculated one from the Alexandria database", "space_group": "C2/m", "cell": {"a": 20.972, "b": 4.703, "c": 9.327, "beta": 111.57}, "sites": [["Cs", "4i", 0.1465, 0, 0.6608], ["Cs", "4i", 0.1802, 0, 0.1139], ["Cs", "4i", 0.4946, 0, 0.7292], ["Au", "4i", 0.2962, 0, 0.5605], ["Cl", "2a", 0, 0, 0], ["F", "2c", 0, 0, 0.5], ["F", "4i", 0.3393, 0, 0.1247]]}}, "notes_on_the_results": {"notes": ["The CsAu in the mixture lies 4 meV per atom below a measured form, which is in space group Pm-3m (COD 1517937).", "No moments survive from a start with parallel spins.", "The band gap is indirect, from a point near k = (0.44, 0.19, −0.3) to a point near k = (0.46, 0, −0.43). At their nearest, the two edges' k-points lie 0.28 Å⁻¹ apart. The least direct gap lies at a point near k = (0.46, 0, −0.43). Here k is in the reciprocal axes of the conventional cell."], "on_the_method": {"known_error": "On compounds with a large volume per atom in our tests, it missed measured formation enthalpies by 0.06 eV per atom and volumes by 1.7% on average. Its competing phases and elements may have used any of our builds. Put on one zero, their energies agreed within 0.13 meV per atom in nine of ten, but about one magnetic run in fifty ended in another state."}}, "run_times": {"relaxation_and_ground_state": ["The learned potential PET-MAD, first guess at the structure, which DFT may not use (12 atoms): 17 s on 4 vCPUs (AMD EPYC).", "Our DFT code, r²SCAN+rVV10 single point, 2 runs (12 atoms): 5 s (20 k-points) and 9 s (24 k-points, spin-polarised) on 4 vCPUs (AMD EPYC).", "Our DFT code, r²SCAN+rVV10 single point (12 atoms, 96 k-points): 7 s on 16 vCPUs (Intel Xeon).", "Our DFT code, r²SCAN+rVV10 relaxation (12 atoms, 24 k-points, 5 steps): 15 s on 16 vCPUs (Intel Xeon).", "Our DFT code, r²SCAN+rVV10 single point with band energies (12 atoms, 24 k-points, bands at 76 k-points): 14 s on 16 vCPUs (Intel Xeon).", "Our DFT code, r²SCAN+rVV10 single point with band energies (12 atoms, 24 k-points, bands at 20 k-points): 8 s on 4 vCPUs (AMD EPYC).", "Our DFT code, r²SCAN+rVV10+SOC single point with band energies (12 atoms, 20 k-points, bands at 14 k-points): 7 s on 16 vCPUs (AMD EPYC).", "Together these used 14 vCPU-minutes."]}}